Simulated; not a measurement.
{"formula": "RaTcF6", "space_group": "R-3m", "property": "electric field gradients and quadrupole couplings", "method": {"name": "r²SCAN", "program": "dft", "known_error": "In our tests on 74 crystals, none a known magnet or with a U, 83 quadrupole couplings lay typically 10% from the measured ones, but small ones can be far off, and in four salts with nearly degenerate d orbitals Fe's Mössbauer splittings were mostly 1.6 to 3 times too large."}, "notes": ["The gradients are for atoms at rest. Vzz is the tensor's principal value of largest size. A coupling is the size of eQVzz/h, for the isotope's tabulated quadrupole moment Q (Stone, IAEA, INDC(NDS)-0833, 2021).", "We haven't compared a gradient at Ra with measurement, so the known error doesn't cover it.", "The gradients are those of the magnetic state, whose order, uneven filling of the orbitals or slight distortion can give a site a gradient or an asymmetry that the structure's symmetry forbids. Where it makes a site's atoms differ, the largest is given. An NQR line leaves out the hyperfine field of that order, which would split it.", "The values leave out spin–orbit coupling.", "The remaining notes are on the crystal's structure and ground state.", "Nearly all the compounds of Ra from which the hull is built are copies of like elements' compounds, so a missing competing phase is likelier than usual.", "r²SCAN can choose the wrong magnetic order, or give one to a crystal that really has none."], "caution": "The crystal's structure or ground state is in some doubt; see the notes after the results.", "structure": {"cell": {"a": 5.373, "c": 15.354}, "sites": [["Ra", "3a", 0, 0, 0], ["Tc", "3b", 0, 0, 0.5], ["F", "18h", 0.1681, 0.8319, 0.2431]], "relaxed_in": "r²SCAN", "starting_structure": "a guess, made by putting other elements into another crystal's structure, with its cell estimated from like compounds, by learned potentials and a fit to DFT's volumes"}, "values": {"sites": {"Ra": {"Vzz_1e21_V_per_m2": 25.6, "asymmetry": 0.0}, "Tc": {"Vzz_1e21_V_per_m2": -3.28, "asymmetry": 0.0, "Vzz_axis": "along c", "isotope": "99Tc", "quadrupole_coupling_size_MHz": 10.2, "highest_NQR_line_MHz": 1.71}, "F": {"Vzz_1e21_V_per_m2": 9.2, "asymmetry": 0.36}}}, "ground_state": {"method": "r²SCAN", "program": "dft", "energy_above_hull_meV_per_atom": 0, "magnetic_order": "antiferromagnetic"}, "notes_on_the_results": {"notes": ["By Löwdin's projections, Tc's d orbitals hold 4.82 electrons, and dxy + dx²−y² − (dxz + dyz)/2 − dz² is +0.04, with z along the axis of Vzz. These counts move charge from anions to cations, so they compare only between sites with like neighbours, and to about 0.03 electron. A positive imbalance makes Vzz more positive, but uneven p orbitals, which aren't counted, often outweigh it.", "The remaining notes are on the crystal's structure and ground state.", "Without a U, the gap in r²SCAN of a compound with moments on an open d shell can be several times too narrow."]}, "run_times": {"this_property": ["r²SCAN single point with electric field gradients (16 atoms, 200 k-points, spin-polarised): 33 s on 16 vCPUs (Intel Xeon).", "r²SCAN single point (16 atoms, 200 k-points, spin-polarised): 51 s on 16 vCPUs (Intel Xeon).", "Together these used 22 vCPU-minutes."]}}